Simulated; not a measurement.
{"series": "The transition-metal-rich antiphase boundary on (0 0 1), with the vector 1/3[0 0 -1], in C11b conductors", "what_changes": "the conductor", "about": "These values are gathered from the members' own records, and the series may have further members that aren't given here. A pair of members is compared in the methods that have both. The methods disagree on it if two put it in opposite orders, each by more than any stated margin, and it's otherwise too close to tell if one is within that margin. Signs are counted likewise. A percentage is null where the mean size is within the margin. Agreement between methods doesn't show that they're right.", "quantities": [{"quantity": "the specific resistance at 300 K, in fΩ m²", "methods_and_checks": ["Plane-wave DFT, of a sharp fault that r²SCAN relaxed. A resistance is from the Landauer transmission, and leaves out the perfect crystals' ballistic one. We found no usable measurement of the resistance of a boundary or fault in such a compound. On elemental metals' clean boundaries this method missed its lab check, as in earlier studies, since real polycrystals resisted up to several times as much. These energies haven't been compared with measurements."], "members": [{"member": "MoSi2 (C11b)", "note": "In r²SCAN, PBEsol and LAK: a crystal has few channels. ", "r²SCAN": 16.4, "PBEsol": 15.6, "LAK": 19.2}, {"member": "WSi2 (C11b)", "note": "In r²SCAN, PBEsol, LAK and PBEsol+SOC: a crystal has few channels. ", "r²SCAN": 13.7, "PBEsol": 14.5, "LAK": 13.8, "PBEsol+SOC": 16.3}], "agreement": {"margin": 1.0, "all methods": {"on_each_member's_sign": {"agree": 2, "disagree": 0}, "on_each_pair's_order": {"agree": 1, "disagree": 0}}, "PBEsol against r²SCAN": {"on_each_member's_sign": {"agree": 2, "disagree": 0}, "on_each_pair's_order": {"agree": 1, "disagree": 0}, "mean_difference": 0.0, "mean_absolute_difference_as_percent_of_the_mean_size": 5.3, "mean_absolute_difference_in_changes_between_members_as_percent_of_their_mean_size": 59.3}, "LAK against r²SCAN": {"on_each_member's_sign": {"agree": 2, "disagree": 0}, "on_each_pair's_order": {"agree": 1, "disagree": 0}, "mean_difference": 1.45, "mean_absolute_difference_as_percent_of_the_mean_size": 9.6, "mean_absolute_difference_in_changes_between_members_as_percent_of_their_mean_size": 100.0}}}]}